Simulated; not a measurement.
{"formula": "Hf2Pt", "space_group": "I4/mmm", "property": "optical response and colour of a metal", "method": {"name": "r²SCAN", "program": "dft", "known_error": "In our tests on 21 metals, its reflectance near 633 nm missed the measured one by 4 percentage points in the median, but by 19 to 28 in copper, TiN and AuAl₂, and in an earlier test by 38 in VN."}, "notes": ["The spectrum is that of independent particles, without local fields or spin–orbit coupling. The free electrons' damping isn't calculated, but taken as 0.1 eV. The transitions between bands are smeared by 0.1 eV, and their lifetimes, which would smooth peaks and dips, are left out.", "A reflectance is a flat surface's at normal incidence, and the colour is that of its mirror reflection in daylight. They and ε are means over polarisations. The film is free-standing and has that mean ε, and the sunlight is AM1.5G. The sphere is far smaller than the wavelength, and a value for a range is a mean over photon energy. The dip is the lowest clear local minimum from 390 to 750 nm, and its place is only rough.", "The lowest plasmon is taken as the first energy at which ε₁ rises through zero with an ε₂ under 2, or under 5 if that zero is sharp. The strongest peak of energy loss can lie far higher. Over 8 eV ε₁ often grazes zero, so the plasmon can be many eV wide, and another zero could have counted. Its energy hasn't been tested against measurement."], "structure": {"cell": {"a": 3.303, "c": 10.575}, "sites": [["Hf", "4e", 0, 0, 0.3428], ["Pt", "2a", 0, 0, 0]], "relaxed_in": "r²SCAN", "starting_structure": "a calculated one from the Open Quantum Materials Database"}, "values": {"unscreened_plasma_energy_of_free_electrons_eV": 5.32, "least_unscreened_plasma_energy_over_polarisations_eV": 5.25, "polarisation_of_plasmon_and_onset": "none, as they are those of the mean ε", "lowest_plasmon_eV": 15.88, "interband_onset_eV": null, "reflectance_percent": {"450 nm": 51, "550 nm": 56, "633 nm": 58, "650 nm": 57}, "permittivity_at_633_nm": {"ε1": 0.38, "ε2": 27}, "dip_in_reflectance": {"wavelength_nm": 460, "reflectance_percent": 50}, "interband_ε2": {"0.5 eV": 33, "0.75 eV": 30, "1 eV": 24, "1.25 eV": 26, "1.5 eV": 25, "2 eV": 26, "3 eV": 16, "5 eV": 10}, "colour_CIELAB": {"L*": 80, "a*": 1, "b*": 4, "C*": 5}, "sunlight_absorbed_by_an_opaque_piece_percent": 41, "daylight_through_a_10_nm_film_percent": 21, "width_of_hyperbolic_range_eV": 0.0, "absorption_of_a_small_sphere_in_water_um2_per_um3": {"400 to 700 nm": 14, "700 to 1350 nm": 5.3}, "mean_interband_ε2_from_800_to_2500_nm": 27}, "ground_state": {"method": "r²SCAN", "program": "dft", "energy_above_hull_meV_per_atom": 44, "magnetic_order": "none"}, "notes_on_the_results": {"notes": ["The free electrons' plasma energy is 5.32 eV (5.4 across c and 5.3 along c). The mean ε₁ first rises through zero at 1.25 eV, but with an ε₂ of 27 that is too damped to count as a plasmon. The lowest zero that is sharp, or has little loss, is the plasmon at 15.88 eV.", "Up to 8 eV, the mean ε₂ of the transitions between bands has a local peak of 14 at 5.3 eV. It is already over 1 at 0.3 eV, the lowest energy that is looked at, so no onset is given. A clear window, in which it stays under 1 just above the plasmon, is looked for only where the plasmon lies under 5 eV.", "At 633 nm, by axis, ε is 1.4 + 31i across c and −1.7 + 18i along c. Depending on the polarisation, it reflects 60% across c and 54% along c, a contrast of 6 points.", "Between 0.5 and 5 eV, a small sphere of it in water absorbs with its most prominent peak at 3.92 eV, where its cross-section for each volume is 56 μm² per μm³ and ε is −2.7 + 6.6i for the polarisation that absorbs most. The sphere's plasmon needs ε₁ near −3.5 and a small ε₂.", "From 1.05 eV to 1.98 eV, ε₁ is negative for one polarisation and positive for another, and that is the widest of several such stretches. But to count as hyperbolic it has to be larger in size than ε₂ in both, and no such range is 0.05 eV wide. Within that stretch it comes nearest at 1.36 eV, where ε is 7.3 + 28i across c and −11 + 22i along c.", "The remaining notes are on the crystal's structure and ground state.", "The crystal lies 44 meV per atom above another structure of this formula, one built by analogy with a form of Zr₂Pt, in space group Fd-3m."]}, "run_times": {"this_property": ["r²SCAN single point with independent-particle optics (3 atoms, 972 k-points, 486-point k-mesh for the optics, 69 bands, k·p interpolation between the k-points): 38 s on 4 vCPUs (Intel Xeon)."]}}